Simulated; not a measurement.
{"material": "amorphous Sc₀.₈Ga₀.₂O₁.₅ on GaN", "family": "amorphous insulators on GaN and silicon carbide", "design": {"channel": "GaN", "host": "Sc", "guest": "Ga", "share": 0.2, "nitrogen": 0}, "what": "one periodic stack of amorphous Sc₀.₈Ga₀.₂O₁.₅ and GaN(0001), with two interfaces", "formula": "Ga129Sc37H18N120O78", "method": "Quenched from the melt with the learned potential PET-MAD, and partly relaxed in r²SCAN with the channel's inner planes held. The barriers use this stack's line-up, HSE06 edges for the channel, and dielectric-dependent PBE0 edges for the vibrating glass. The channel is two mirrored halves, whose backs are capped with hydrogen and face each other across a gap.", "check_against_measurements": {"summary": "Barriers for holes were compared with 18 photoemission values from three groups, mostly of simple oxides on GaN. A change of insulator within one group's values was 0.63 eV off, against 1.03 eV for predicting no change, but among the metal oxides alone it was hardly better than predicting no change. Barriers for electrons failed the same check (1.6 eV off, no better than no change), and oxynitrides, the interface's own dipole and the other properties are unchecked.", "properties": {"barrier for holes": {"bar": "missed, with an error in a change of 0.63 eV, where 0.5 was allowed and predicting no change gives 1.03", "least_change_taken_as_resolved": "0.65 eV"}}, "failed": {"barrier for electrons": "an error in a change of 1.63 eV, against a bar of 0.50 and 1.60 for predicting no change"}}, "known_limit": "Against 12 measured cases on GaN and SiC, ten of this method's conduction edges were within about 0.8 eV, as often high as low. MgO's was about 3 eV too low, and that of an oxide of Al and Ti 1.5 eV too high. So a change in the barrier for electrons between insulators was no better than predicting none.", "caveats": ["By our own rule, a cell is partly crystallised if its cations' strongest Bragg peak is over half a perfect crystal's. Glassy ones have 0.15 to 0.4 of it, and some lie between.", "The hybrid's gaps of these glasses can miss those of real films by about 2 eV either way. Silica's is 9.9 eV against a measured 8.9 (Afanas'ev and Stesmans, 2000), and MgO's barriers on GaN are 2.3 eV for holes and 0.1 for electrons, against a measured 1.2 and 2.8 (Supardan and colleagues, 2019)."], "quench_ps": 13.8, "partly_crystallised": false, "strongest_bragg_peak_of_the_cations": 0.479, "barriers_ev": {"electrons": 1.494, "holes": 1.131}, "r2scan_gap_at_one_k_point_ev": 2.315, "largest_force_left_ev_angstrom": 0.188, "structure_from_learned_potential": {"lattice_angstrom": [[9.567, 5.524, 0.0], [-9.567, 5.524, 0.0], [0.0, 0.0, 46.879]], "sites_fractional": [["Ga", 0.0043, 0.5006, 0.5986], ["Ga", 0.1676, 0.8339, 0.599], ["Ga", 0.0049, 0.0041, 0.5983], ["Ga", 0.1687, 0.3341, 0.5996], ["Ga", 0.3378, 0.6717, 0.5998], ["Ga", 0.336, 0.1679, 0.5981], ["Ga", 0.5018, 0.5011, 0.5973], ["Ga", 0.6706, 0.8342, 0.5971], ["Ga", 0.5036, 0.9994, 0.5991], ["Ga", 0.6667, 0.3307, 0.5984], ["Ga", 0.8335, 0.6684, 0.5968], ["Ga", 0.8371, 0.1693, 0.6007], ["N", 0.1695, 0.6677, 0.5852], ["N", 0.336, 0.9997, 0.5858], ["N", 0.1705, 0.1699, 0.5844], ["N", 0.3342, 0.5028, 0.5859], ["N", 0.503, 0.8342, 0.5845], ["N", 0.5034, 0.3343, 0.5843], ["N", 0.6679, 0.667, 0.5835], ["N", 0.8372, 0.0038, 0.5856], ["N", 0.6696, 0.1669, 0.5852], ["N", 0.8349, 0.4994, 0.5857], ["N", 0.0016, 0.8349, 0.5845], ["N", 0.0022, 0.334, 0.5852], ["Ga", 0.1672, 0.6668, 0.5434], ["Ga", 0.3337, 0.9999, 0.5436], ["Ga", 0.1671, 0.1674, 0.5431], ["Ga", 0.3329, 0.5004, 0.5437], ["Ga", 0.4998, 0.8334, 0.5432], ["Ga", 0.5005, 0.3334, 0.5429], ["Ga", 0.6667, 0.6669, 0.5424], ["Ga", 0.8343, 0.0012, 0.5436], ["Ga", 0.6674, 0.1665, 0.5435], ["Ga", 0.8334, 0.4995, 0.5433], ["Ga", 0.0005, 0.8338, 0.543], ["Ga", 0.0001, 0.3331, 0.5436], ["N", 0.0, 0.5, 0.5295], ["N", 0.1667, 0.8333, 0.5295], ["N", 0.0, 0.0, 0.5295], ["N", 0.1667, 0.3333, 0.5295], ["N", 0.3333, 0.6667, 0.5295], ["N", 0.3333, 0.1667, 0.5295], ["N", 0.5, 0.5, 0.5295], ["N", 0.6667, 0.8333, 0.5295], ["N", 0.5, 0.0, 0.5295], ["N", 0.6667, 0.3333, 0.5295], ["N", 0.8333, 0.6667, 0.5295], ["N", 0.8333, 0.1667, 0.5295], ["Ga", 0.0, 0.5, 0.4877], ["Ga", 0.1667, 0.8333, 0.4877], ["Ga", 0.0, 0.0, 0.4877], ["Ga", 0.1667, 0.3333, 0.4877], ["Ga", 0.3333, 0.6667, 0.4877], ["Ga", 0.3333, 0.1667, 0.4877], ["Ga", 0.5, 0.5, 0.4877], ["Ga", 0.6667, 0.8333, 0.4877], ["Ga", 0.5, 0.0, 0.4877], ["Ga", 0.6667, 0.3333, 0.4877], ["Ga", 0.8333, 0.6667, 0.4877], ["Ga", 0.8333, 0.1667, 0.4877], ["N", 0.1667, 0.6667, 0.4741], ["N", 0.3333, 1.0, 0.4741], ["N", 0.1667, 0.1667, 0.4741], ["N", 0.3333, 0.5, 0.4741], ["N", 0.5, 0.8333, 0.4741], ["N", 0.5, 0.3333, 0.4741], ["N", 0.6667, 0.6667, 0.4741], ["N", 0.8333, 1.0, 0.4741], ["N", 0.6667, 0.1667, 0.4741], ["N", 0.8333, 0.5, 0.4741], ["N", 0.0, 0.8333, 0.4741], ["N", 1.0, 0.3333, 0.4741], ["Ga", 0.1667, 0.6667, 0.4323], ["Ga", 0.3333, 1.0, 0.4323], ["Ga", 0.1667, 0.1667, 0.4323], ["Ga", 0.3333, 0.5, 0.4323], ["Ga", 0.5, 0.8333, 0.4323], ["Ga", 0.5, 0.3333, 0.4323], ["Ga", 0.6667, 0.6667, 0.4323], ["Ga", 0.8333, 1.0, 0.4323], ["Ga", 0.6667, 0.1667, 0.4323], ["Ga", 0.8333, 0.5, 0.4323], ["Ga", 0.0, 0.8333, 0.4323], ["Ga", 1.0, 0.3333, 0.4323], ["N", 0.0, 0.5, 0.4187], ["N", 0.1667, 0.8333, 0.4187], ["N", 0.0, 0.0, 0.4187], ["N", 0.1667, 0.3333, 0.4187], ["N", 0.3333, 0.6667, 0.4187], ["N", 0.3333, 0.1667, 0.4187], ["N", 0.5, 0.5, 0.4187], ["N", 0.6667, 0.8333, 0.4187], ["N", 0.5, 0.0, 0.4187], ["N", 0.6667, 0.3333, 0.4187], ["N", 0.8333, 0.6667, 0.4187], ["N", 0.8333, 0.1667, 0.4187], ["Ga", 0.0, 0.5, 0.3769], ["Ga", 0.1667, 0.8333, 0.3769], ["Ga", 0.0, 0.0, 0.3769], ["Ga", 0.1667, 0.3333, 0.3769], ["Ga", 0.3333, 0.6667, 0.3769], ["Ga", 0.3333, 0.1667, 0.3769], ["Ga", 0.5, 0.5, 0.3769], ["Ga", 0.6667, 0.8333, 0.3769], ["Ga", 0.5, 0.0, 0.3769], ["Ga", 0.6667, 0.3333, 0.3769], ["Ga", 0.8333, 0.6667, 0.3769], ["Ga", 0.8333, 0.1667, 0.3769], ["N", 0.1667, 0.6667, 0.3632], ["N", 0.3333, 1.0, 0.3632], ["N", 0.1667, 0.1667, 0.3632], ["N", 0.3333, 0.5, 0.3632], ["N", 0.5, 0.8333, 0.3632], ["N", 0.5, 0.3333, 0.3632], ["N", 0.6667, 0.6667, 0.3632], ["N", 0.8333, 1.0, 0.3632], ["N", 0.6667, 0.1667, 0.3632], ["N", 0.8333, 0.5, 0.3632], ["N", 0.0, 0.8333, 0.3632], ["N", 1.0, 0.3333, 0.3632], ["H", 0.3333, 1.0, 0.3415], ["H", 0.1667, 0.1667, 0.3415], ["H", 0.3333, 0.5, 0.3415], ["H", 0.5, 0.8333, 0.3415], ["H", 0.6667, 0.6667, 0.3415], ["H", 0.6667, 0.1667, 0.3415], ["H", 0.8333, 0.5, 0.3415], ["H", 0.0, 0.8333, 0.3415], ["H", 1.0, 0.3333, 0.3415], ["Ga", 0.0019, 0.4991, 0.9993], ["Ga", 0.171, 0.8282, 0.9994], ["Ga", 0.0014, 0.9956, 0.0008], ["Ga", 0.1668, 0.3328, 0.0027], ["Ga", 0.3342, 0.6644, 0.0009], ["Ga", 0.3339, 0.163, 0.0003], ["Ga", 0.5022, 0.4999, 0.0012], ["Ga", 0.6709, 0.8348, 0.9992], ["Ga", 0.5041, 0.9992, 0.0001], ["Ga", 0.6678, 0.3324, 0.0009], ["Ga", 0.8319, 0.6621, 0.0002], ["Ga", 0.8369, 0.1677, 0.9981], ["N", 0.1681, 0.6633, 0.014], ["N", 0.3362, 0.9979, 0.0134], ["N", 0.1677, 0.164, 0.0137], ["N", 0.3347, 0.499, 0.0144], ["N", 0.5023, 0.8322, 0.0132], ["N", 0.4993, 0.3304, 0.0137], ["N", 0.6673, 0.6677, 0.0142], ["N", 0.838, 0.0024, 0.0134], ["N", 0.6691, 0.1655, 0.0134], ["N", 0.8338, 0.4982, 0.0141], ["N", 0.0028, 0.8291, 0.0129], ["N", 0.0, 0.3316, 0.0139], ["Ga", 0.1665, 0.666, 0.0554], ["Ga", 0.3338, 0.9995, 0.0552], ["Ga", 0.1669, 0.1661, 0.0556], ["Ga", 0.3338, 0.5004, 0.0559], ["Ga", 0.5008, 0.8334, 0.0552], ["Ga", 0.4999, 0.3328, 0.0555], ["Ga", 0.667, 0.6673, 0.0555], ["Ga", 0.8339, 0.0008, 0.0551], ["Ga", 0.6674, 0.1667, 0.0552], ["Ga", 0.8338, 0.5001, 0.0554], ["Ga", 0.0006, 0.8327, 0.0551], ["Ga", 0.9989, 0.3328, 0.0553], ["N", 0.0, 0.5, 0.0691], ["N", 0.1667, 0.8333, 0.0691], ["N", 0.0, 0.0, 0.0691], ["N", 0.1667, 0.3333, 0.0691], ["N", 0.3333, 0.6667, 0.0691], ["N", 0.3333, 0.1667, 0.0691], ["N", 0.5, 0.5, 0.0691], ["N", 0.6667, 0.8333, 0.0691], ["N", 0.5, 0.0, 0.0691], ["N", 0.6667, 0.3333, 0.0691], ["N", 0.8333, 0.6667, 0.0691], ["N", 0.8333, 0.1667, 0.0691], ["Ga", 0.0, 0.5, 0.1108], ["Ga", 0.1667, 0.8333, 0.1108], ["Ga", 0.0, 0.0, 0.1108], ["Ga", 0.1667, 0.3333, 0.1108], ["Ga", 0.3333, 0.6667, 0.1108], ["Ga", 0.3333, 0.1667, 0.1108], ["Ga", 0.5, 0.5, 0.1108], ["Ga", 0.6667, 0.8333, 0.1108], ["Ga", 0.5, 0.0, 0.1108], ["Ga", 0.6667, 0.3333, 0.1108], ["Ga", 0.8333, 0.6667, 0.1108], ["Ga", 0.8333, 0.1667, 0.1108], ["N", 0.1667, 0.6667, 0.1245], ["N", 0.3333, 1.0, 0.1245], ["N", 0.1667, 0.1667, 0.1245], ["N", 0.3333, 0.5, 0.1245], ["N", 0.5, 0.8333, 0.1245], ["N", 0.5, 0.3333, 0.1245], ["N", 0.6667, 0.6667, 0.1245], ["N", 0.8333, 1.0, 0.1245], ["N", 0.6667, 0.1667, 0.1245], ["N", 0.8333, 0.5, 0.1245], ["N", 0.0, 0.8333, 0.1245], ["N", 1.0, 0.3333, 0.1245], ["Ga", 0.1667, 0.6667, 0.1662], ["Ga", 0.3333, 1.0, 0.1662], ["Ga", 0.1667, 0.1667, 0.1662], ["Ga", 0.3333, 0.5, 0.1662], ["Ga", 0.5, 0.8333, 0.1662], ["Ga", 0.5, 0.3333, 0.1662], ["Ga", 0.6667, 0.6667, 0.1662], ["Ga", 0.8333, 1.0, 0.1662], ["Ga", 0.6667, 0.1667, 0.1662], ["Ga", 0.8333, 0.5, 0.1662], ["Ga", 0.0, 0.8333, 0.1662], ["Ga", 1.0, 0.3333, 0.1662], ["N", 0.0, 0.5, 0.1799], ["N", 0.1667, 0.8333, 0.1799], ["N", 0.0, 0.0, 0.1799], ["N", 0.1667, 0.3333, 0.1799], ["N", 0.3333, 0.6667, 0.1799], ["N", 0.3333, 0.1667, 0.1799], ["N", 0.5, 0.5, 0.1799], ["N", 0.6667, 0.8333, 0.1799], ["N", 0.5, 0.0, 0.1799], ["N", 0.6667, 0.3333, 0.1799], ["N", 0.8333, 0.6667, 0.1799], ["N", 0.8333, 0.1667, 0.1799], ["Ga", 0.0, 0.5, 0.2216], ["Ga", 0.1667, 0.8333, 0.2216], ["Ga", 0.0, 0.0, 0.2216], ["Ga", 0.1667, 0.3333, 0.2216], ["Ga", 0.3333, 0.6667, 0.2216], ["Ga", 0.3333, 0.1667, 0.2216], ["Ga", 0.5, 0.5, 0.2216], ["Ga", 0.6667, 0.8333, 0.2216], ["Ga", 0.5, 0.0, 0.2216], ["Ga", 0.6667, 0.3333, 0.2216], ["Ga", 0.8333, 0.6667, 0.2216], ["Ga", 0.8333, 0.1667, 0.2216], ["N", 0.1667, 0.6667, 0.2353], ["N", 0.3333, 1.0, 0.2353], ["N", 0.1667, 0.1667, 0.2353], ["N", 0.3333, 0.5, 0.2353], ["N", 0.5, 0.8333, 0.2353], ["N", 0.5, 0.3333, 0.2353], ["N", 0.6667, 0.6667, 0.2353], ["N", 0.8333, 1.0, 0.2353], ["N", 0.6667, 0.1667, 0.2353], ["N", 0.8333, 0.5, 0.2353], ["N", 0.0, 0.8333, 0.2353], ["N", 1.0, 0.3333, 0.2353], ["H", 0.3333, 1.0, 0.257], ["H", 0.1667, 0.1667, 0.257], ["H", 0.3333, 0.5, 0.257], ["H", 0.5, 0.8333, 0.257], ["H", 0.6667, 0.6667, 0.257], ["H", 0.6667, 0.1667, 0.257], ["H", 0.8333, 0.5, 0.257], ["H", 0.0, 0.8333, 0.257], ["H", 1.0, 0.3333, 0.257], ["O", 0.1436, 0.8147, 0.6381], ["Sc", 0.8366, 0.496, 0.6593], ["Sc", 0.6522, 0.5016, 0.9363], ["O", 0.0041, 0.7962, 0.7392], ["O", 0.8269, 0.1774, 0.9588], ["Sc", 0.653, 0.8165, 0.7127], ["Ga", 0.6507, 0.6573, 0.6569], ["O", 0.2757, 0.1644, 0.8124], ["O", 0.5359, 0.7094, 0.8514], ["O", 0.0255, 0.996, 0.9601], ["Ga", 0.1643, 0.176, 0.9472], ["Sc", 0.9993, 0.9821, 0.8803], ["Sc", 0.4905, 0.7102, 0.7755], ["O", 0.1492, 0.633, 0.7495], ["O", 0.1698, 0.8283, 0.8038], ["Sc", 0.2781, 0.6357, 0.7198], ["Sc", 0.0182, 0.3352, 0.6662], ["O", 0.5311, 0.9963, 0.6381], ["Ga", 0.3406, 0.4999, 0.9463], ["O", 0.6422, 0.3757, 0.8014], ["Sc", 0.3383, 0.3146, 0.8904], ["O", 0.3459, 0.1905, 0.6369], ["O", 0.8383, 0.6483, 0.7885], ["O", 0.3457, 0.7069, 0.6394], ["O", 0.9843, 0.9423, 0.8014], ["O", 0.0073, 0.5034, 0.6389], ["O", 0.1556, 0.3194, 0.6389], ["O", 0.7008, 0.8436, 0.7901], ["O", 0.116, 0.9815, 0.6921], ["O", 0.5323, 0.6938, 0.6826], ["Sc", 0.8544, 0.6425, 0.8796], ["O", 0.8291, 0.8163, 0.8608], ["O", 0.6632, 0.3228, 0.6395], ["O", 0.8919, 0.1368, 0.8037], ["O", 0.9793, 0.633, 0.8507], ["O", 0.3901, 0.3832, 0.8513], ["O", 0.6554, 0.3289, 0.9608], ["Sc", 0.8335, 0.5123, 0.8201], ["O", 0.1836, 0.3348, 0.9625], ["Sc", 0.3753, 0.8248, 0.9365], ["Sc", 0.645, 0.4952, 0.7693], ["O", 0.8292, 0.8258, 0.6896], ["O", 0.3301, 0.0115, 0.7342], ["O", 0.4918, 0.4934, 0.9617], ["Ga", 0.3364, 0.3882, 0.7668], ["O", 0.511, 0.9983, 0.9596], ["Sc", 0.8592, 0.137, 0.7629], ["O", 0.9445, 0.3337, 0.7508], ["O", 0.4953, 0.1754, 0.8598], ["O", 0.478, 0.5185, 0.7934], ["Sc", 0.1804, 0.174, 0.6607], ["Sc", 0.4744, 0.2905, 0.828], ["O", 0.8712, 0.9842, 0.7383], ["Sc", 0.1043, 0.2303, 0.8171], ["Sc", 0.4084, 0.2067, 0.7197], ["Sc", 0.3896, 0.5526, 0.8307], ["O", 0.0087, 0.5346, 0.7994], ["O", 0.339, 0.6534, 0.9609], ["Ga", 0.1523, 0.9752, 0.818], ["O", 0.5305, 0.8483, 0.9122], ["Ga", 0.5229, 0.8335, 0.6558], ["O", 0.9744, 0.6647, 0.6842], ["O", 0.1699, 0.1313, 0.9098], ["Sc", 0.0433, 0.6975, 0.7729], ["Sc", 0.502, 0.3437, 0.6597], ["O", 0.1729, 0.4309, 0.8241], ["Sc", 0.5058, 0.993, 0.7217], ["Sc", 0.1751, 0.6788, 0.8295], ["Sc", 0.1224, 0.4663, 0.7755], ["Sc", 0.496, 0.1584, 0.9367], ["Sc", 0.8327, 0.8229, 0.9373], ["O", 0.1501, 0.2858, 0.7747], ["O", 0.997, 0.1005, 0.8503], ["O", 0.7933, 0.4707, 0.91], ["Sc", 0.8344, 0.3528, 0.9391], ["O", 0.3399, 0.9759, 0.9141], ["O", 0.5157, 0.5017, 0.6365], ["O", 0.6607, 0.8126, 0.6363], ["O", 0.8032, 0.6559, 0.9616], ["Sc", 0.3382, 0.9727, 0.8701], ["O", 0.1593, 0.5169, 0.6878], ["Ga", 0.1691, 0.8754, 0.7158], ["O", 0.5048, 0.3182, 0.911], ["O", 0.3481, 0.2798, 0.6886], ["Sc", 0.6991, 0.0116, 0.9324], ["O", 0.4917, 0.8084, 0.7374], ["O", 0.6798, 0.5235, 0.6813], ["O", 0.1998, 0.8241, 0.9605], ["O", 0.9888, 0.822, 0.9101], ["O", 0.2738, 0.8029, 0.6983], ["O", 0.3135, 0.1434, 0.9598], ["O", 0.7051, 0.4547, 0.8571], ["O", 0.3236, 0.5345, 0.7507], ["Sc", 0.6407, 0.7793, 0.8851], ["O", 0.8414, 0.1894, 0.6399], ["Sc", 0.675, 0.1554, 0.6629], ["O", 0.6806, 0.1178, 0.7447], ["Sc", 0.8348, 0.9488, 0.8245], ["O", 0.9854, 0.4843, 0.9614], ["O", 0.8226, 0.6688, 0.6369], ["O", 0.0254, 0.1765, 0.6878], ["O", 0.326, 0.4592, 0.9095], ["O", 0.6897, 0.6838, 0.7413], ["Sc", 0.7832, 0.3145, 0.7265], ["Ga", 0.642, 0.3136, 0.8847], ["Ga", 0.9637, 0.0071, 0.7039], ["O", 0.6926, 0.6605, 0.9099], ["O", 0.8404, 0.3389, 0.685], ["O", 0.1644, 0.973, 0.8584], ["O", 0.766, 0.4769, 0.7384], ["O", 0.8204, 0.961, 0.9082], ["O", 0.4563, 0.3397, 0.7514], ["Sc", 0.8203, 0.6454, 0.713], ["O", 0.0292, 0.0061, 0.6373], ["O", 0.3434, 0.677, 0.8027], ["Sc", 0.9935, 0.8335, 0.6577], ["O", 0.6163, 0.9666, 0.6885], ["Sc", 0.1723, 0.6739, 0.6624], ["Sc", 0.8495, 0.8282, 0.7683], ["Sc", 0.1582, 0.9333, 0.9338], ["O", 0.7044, 0.8684, 0.9609], ["O", 0.5629, 0.192, 0.7], ["O", 0.2991, 0.7926, 0.8594], ["O", 0.6647, 0.1857, 0.9117]]}, "structure_after_r2scan": {"lattice_angstrom": [[9.567, 5.524, 0.0], [-9.567, 5.524, 0.0], [0.0, 0.0, 46.879]], "sites_fractional": [["Ga", 0.0005, 0.4989, 0.5987], ["Ga", 0.164, 0.8321, 0.599], ["Ga", 0.0018, 0.002, 0.5982], ["Ga", 0.1653, 0.332, 0.5999], ["Ga", 0.3347, 0.6704, 0.5998], ["Ga", 0.3326, 0.1667, 0.5982], ["Ga", 0.499, 0.4994, 0.5977], ["Ga", 0.667, 0.8319, 0.5974], ["Ga", 0.5007, 0.9974, 0.5989], ["Ga", 0.663, 0.3287, 0.5986], ["Ga", 0.83, 0.6661, 0.597], ["Ga", 0.8336, 0.1677, 0.6005], ["N", 0.1665, 0.6661, 0.5853], ["N", 0.3331, 0.9983, 0.5859], ["N", 0.1673, 0.1682, 0.5844], ["N", 0.3314, 0.5011, 0.5862], ["N", 0.5002, 0.8322, 0.5844], ["N", 0.5004, 0.333, 0.5845], ["N", 0.6649, 0.6652, 0.5837], ["N", 0.8338, 0.0017, 0.5857], ["N", 0.6665, 0.1655, 0.5851], ["N", 0.8316, 0.4975, 0.5857], ["N", 0.9982, 0.8327, 0.5845], ["N", 0.9996, 0.3328, 0.5853], ["Ga", 0.1669, 0.6667, 0.5436], ["Ga", 0.3334, 0.9998, 0.5437], ["Ga", 0.1668, 0.1673, 0.5432], ["Ga", 0.3325, 0.5002, 0.5439], ["Ga", 0.4996, 0.833, 0.5432], ["Ga", 0.5003, 0.3333, 0.5431], ["Ga", 0.6663, 0.6665, 0.5426], ["Ga", 0.8336, 0.0009, 0.5436], ["Ga", 0.667, 0.1665, 0.5435], ["Ga", 0.8331, 0.4993, 0.5435], ["Ga", 0.0001, 0.8336, 0.5431], ["Ga", 1.0, 0.333, 0.5437], ["N", 0.0, 0.5, 0.5295], ["N", 0.1667, 0.8333, 0.5295], ["N", 0.0, 0.0, 0.5295], ["N", 0.1667, 0.3333, 0.5295], ["N", 0.3333, 0.6667, 0.5295], ["N", 0.3333, 0.1667, 0.5295], ["N", 0.5, 0.5, 0.5295], ["N", 0.6667, 0.8333, 0.5295], ["N", 0.5, 0.0, 0.5295], ["N", 0.6667, 0.3333, 0.5295], ["N", 0.8333, 0.6667, 0.5295], ["N", 0.8333, 0.1667, 0.5295], ["Ga", 0.0, 0.5, 0.4877], ["Ga", 0.1667, 0.8333, 0.4877], ["Ga", 0.0, 0.0, 0.4877], ["Ga", 0.1667, 0.3333, 0.4877], ["Ga", 0.3333, 0.6667, 0.4877], ["Ga", 0.3333, 0.1667, 0.4877], ["Ga", 0.5, 0.5, 0.4877], ["Ga", 0.6667, 0.8333, 0.4877], ["Ga", 0.5, 0.0, 0.4877], ["Ga", 0.6667, 0.3333, 0.4877], ["Ga", 0.8333, 0.6667, 0.4877], ["Ga", 0.8333, 0.1667, 0.4877], ["N", 0.1667, 0.6667, 0.4741], ["N", 0.3333, 1.0, 0.4741], ["N", 0.1667, 0.1667, 0.4741], ["N", 0.3333, 0.5, 0.4741], ["N", 0.5, 0.8333, 0.4741], ["N", 0.5, 0.3333, 0.4741], ["N", 0.6667, 0.6667, 0.4741], ["N", 0.8333, 1.0, 0.4741], ["N", 0.6667, 0.1667, 0.4741], ["N", 0.8333, 0.5, 0.4741], ["N", 0.0, 0.8333, 0.4741], ["N", 1.0, 0.3333, 0.4741], ["Ga", 0.1667, 0.6667, 0.4323], ["Ga", 0.3333, 1.0, 0.4323], ["Ga", 0.1667, 0.1667, 0.4323], ["Ga", 0.3333, 0.5, 0.4323], ["Ga", 0.5, 0.8333, 0.4323], ["Ga", 0.5, 0.3333, 0.4323], ["Ga", 0.6667, 0.6667, 0.4323], ["Ga", 0.8333, 1.0, 0.4323], ["Ga", 0.6667, 0.1667, 0.4323], ["Ga", 0.8333, 0.5, 0.4323], ["Ga", 0.0, 0.8333, 0.4323], ["Ga", 1.0, 0.3333, 0.4323], ["N", 0.0, 0.5, 0.4187], ["N", 0.1667, 0.8333, 0.4187], ["N", 0.0, 0.0, 0.4187], ["N", 0.1667, 0.3333, 0.4187], ["N", 0.3333, 0.6667, 0.4187], ["N", 0.3333, 0.1667, 0.4187], ["N", 0.5, 0.5, 0.4187], ["N", 0.6667, 0.8333, 0.4187], ["N", 0.5, 0.0, 0.4187], ["N", 0.6667, 0.3333, 0.4187], ["N", 0.8333, 0.6667, 0.4187], ["N", 0.8333, 0.1667, 0.4187], ["Ga", 0.0, 0.5, 0.3769], ["Ga", 0.1667, 0.8333, 0.3769], ["Ga", 0.0, 0.0, 0.3769], ["Ga", 0.1667, 0.3333, 0.3769], ["Ga", 0.3333, 0.6667, 0.3769], ["Ga", 0.3333, 0.1667, 0.3769], ["Ga", 0.5, 0.5, 0.3769], ["Ga", 0.6667, 0.8333, 0.3769], ["Ga", 0.5, 0.0, 0.3769], ["Ga", 0.6667, 0.3333, 0.3769], ["Ga", 0.8333, 0.6667, 0.3769], ["Ga", 0.8333, 0.1667, 0.3769], ["N", 0.1667, 0.6667, 0.3632], ["N", 0.3333, 1.0, 0.3632], ["N", 0.1667, 0.1667, 0.3632], ["N", 0.3333, 0.5, 0.3632], ["N", 0.5, 0.8333, 0.3632], ["N", 0.5, 0.3333, 0.3632], ["N", 0.6667, 0.6667, 0.3632], ["N", 0.8333, 1.0, 0.3632], ["N", 0.6667, 0.1667, 0.3632], ["N", 0.8333, 0.5, 0.3632], ["N", 0.0, 0.8333, 0.3632], ["N", 1.0, 0.3333, 0.3632], ["H", 0.3333, 1.0, 0.3415], ["H", 0.1667, 0.1667, 0.3415], ["H", 0.3333, 0.5, 0.3415], ["H", 0.5, 0.8333, 0.3415], ["H", 0.6667, 0.6667, 0.3415], ["H", 0.6667, 0.1667, 0.3415], ["H", 0.8333, 0.5, 0.3415], ["H", 0.0, 0.8333, 0.3415], ["H", 1.0, 0.3333, 0.3415], ["Ga", 0.001, 0.5019, 0.9992], ["Ga", 0.1702, 0.8307, 0.9986], ["Ga", 0.0014, 0.999, 0.0003], ["Ga", 0.1669, 0.3364, 0.0022], ["Ga", 0.3339, 0.668, 1.0], ["Ga", 0.3334, 0.1654, 0.0], ["Ga", 0.5014, 0.5028, 0.001], ["Ga", 0.6702, 0.8375, 0.9991], ["Ga", 0.5031, 0.0017, 0.9992], ["Ga", 0.6669, 0.3351, 0.0006], ["Ga", 0.8314, 0.6653, 0.9999], ["Ga", 0.8357, 0.1703, 0.9981], ["N", 0.1682, 0.6667, 0.0137], ["N", 0.3354, 0.0002, 0.0131], ["N", 0.1677, 0.1673, 0.0135], ["N", 0.3344, 0.5027, 0.0142], ["N", 0.5017, 0.8351, 0.0129], ["N", 0.4984, 0.3332, 0.0135], ["N", 0.667, 0.6702, 0.014], ["N", 0.838, 0.0048, 0.0132], ["N", 0.6678, 0.1678, 0.0132], ["N", 0.8329, 0.5009, 0.0139], ["N", 0.0028, 0.8323, 0.0126], ["N", 0.0001, 0.3343, 0.0137], ["Ga", 0.1666, 0.6665, 0.0551], ["Ga", 0.3337, 0.9997, 0.0549], ["Ga", 0.1667, 0.1665, 0.0554], ["Ga", 0.3337, 0.5009, 0.0557], ["Ga", 0.5005, 0.8337, 0.0549], ["Ga", 0.4999, 0.3332, 0.0553], ["Ga", 0.6671, 0.6677, 0.0553], ["Ga", 0.834, 0.0012, 0.0549], ["Ga", 0.6669, 0.1666, 0.055], ["Ga", 0.8334, 0.5003, 0.0553], ["Ga", 0.0005, 0.8328, 0.0548], ["Ga", 0.999, 0.3332, 0.0552], ["N", 0.0, 0.5, 0.0691], ["N", 0.1667, 0.8333, 0.0691], ["N", 0.0, 0.0, 0.0691], ["N", 0.1667, 0.3333, 0.0691], ["N", 0.3333, 0.6667, 0.0691], ["N", 0.3333, 0.1667, 0.0691], ["N", 0.5, 0.5, 0.0691], ["N", 0.6667, 0.8333, 0.0691], ["N", 0.5, 0.0, 0.0691], ["N", 0.6667, 0.3333, 0.0691], ["N", 0.8333, 0.6667, 0.0691], ["N", 0.8333, 0.1667, 0.0691], ["Ga", 0.0, 0.5, 0.1108], ["Ga", 0.1667, 0.8333, 0.1108], ["Ga", 0.0, 0.0, 0.1108], ["Ga", 0.1667, 0.3333, 0.1108], ["Ga", 0.3333, 0.6667, 0.1108], ["Ga", 0.3333, 0.1667, 0.1108], ["Ga", 0.5, 0.5, 0.1108], ["Ga", 0.6667, 0.8333, 0.1108], ["Ga", 0.5, 0.0, 0.1108], ["Ga", 0.6667, 0.3333, 0.1108], ["Ga", 0.8333, 0.6667, 0.1108], ["Ga", 0.8333, 0.1667, 0.1108], ["N", 0.1667, 0.6667, 0.1245], ["N", 0.3333, 1.0, 0.1245], ["N", 0.1667, 0.1667, 0.1245], ["N", 0.3333, 0.5, 0.1245], ["N", 0.5, 0.8333, 0.1245], ["N", 0.5, 0.3333, 0.1245], ["N", 0.6667, 0.6667, 0.1245], ["N", 0.8333, 1.0, 0.1245], ["N", 0.6667, 0.1667, 0.1245], ["N", 0.8333, 0.5, 0.1245], ["N", 0.0, 0.8333, 0.1245], ["N", 1.0, 0.3333, 0.1245], ["Ga", 0.1667, 0.6667, 0.1662], ["Ga", 0.3333, 1.0, 0.1662], ["Ga", 0.1667, 0.1667, 0.1662], ["Ga", 0.3333, 0.5, 0.1662], ["Ga", 0.5, 0.8333, 0.1662], ["Ga", 0.5, 0.3333, 0.1662], ["Ga", 0.6667, 0.6667, 0.1662], ["Ga", 0.8333, 1.0, 0.1662], ["Ga", 0.6667, 0.1667, 0.1662], ["Ga", 0.8333, 0.5, 0.1662], ["Ga", 0.0, 0.8333, 0.1662], ["Ga", 1.0, 0.3333, 0.1662], ["N", 0.0, 0.5, 0.1799], ["N", 0.1667, 0.8333, 0.1799], ["N", 0.0, 0.0, 0.1799], ["N", 0.1667, 0.3333, 0.1799], ["N", 0.3333, 0.6667, 0.1799], ["N", 0.3333, 0.1667, 0.1799], ["N", 0.5, 0.5, 0.1799], ["N", 0.6667, 0.8333, 0.1799], ["N", 0.5, 0.0, 0.1799], ["N", 0.6667, 0.3333, 0.1799], ["N", 0.8333, 0.6667, 0.1799], ["N", 0.8333, 0.1667, 0.1799], ["Ga", 0.0, 0.5, 0.2216], ["Ga", 0.1667, 0.8333, 0.2216], ["Ga", 0.0, 0.0, 0.2216], ["Ga", 0.1667, 0.3333, 0.2216], ["Ga", 0.3333, 0.6667, 0.2216], ["Ga", 0.3333, 0.1667, 0.2216], ["Ga", 0.5, 0.5, 0.2216], ["Ga", 0.6667, 0.8333, 0.2216], ["Ga", 0.5, 0.0, 0.2216], ["Ga", 0.6667, 0.3333, 0.2216], ["Ga", 0.8333, 0.6667, 0.2216], ["Ga", 0.8333, 0.1667, 0.2216], ["N", 0.1667, 0.6667, 0.2353], ["N", 0.3333, 1.0, 0.2353], ["N", 0.1667, 0.1667, 0.2353], ["N", 0.3333, 0.5, 0.2353], ["N", 0.5, 0.8333, 0.2353], ["N", 0.5, 0.3333, 0.2353], ["N", 0.6667, 0.6667, 0.2353], ["N", 0.8333, 1.0, 0.2353], ["N", 0.6667, 0.1667, 0.2353], ["N", 0.8333, 0.5, 0.2353], ["N", 0.0, 0.8333, 0.2353], ["N", 1.0, 0.3333, 0.2353], ["H", 0.3333, 1.0, 0.257], ["H", 0.1667, 0.1667, 0.257], ["H", 0.3333, 0.5, 0.257], ["H", 0.5, 0.8333, 0.257], ["H", 0.6667, 0.6667, 0.257], ["H", 0.6667, 0.1667, 0.257], ["H", 0.8333, 0.5, 0.257], ["H", 0.0, 0.8333, 0.257], ["H", 1.0, 0.3333, 0.257], ["O", 0.1345, 0.8112, 0.6378], ["Sc", 0.8292, 0.4899, 0.6602], ["Sc", 0.6513, 0.5101, 0.9365], ["O", 0.9928, 0.7896, 0.7399], ["O", 0.8255, 0.1844, 0.9591], ["Sc", 0.6391, 0.8053, 0.7142], ["Ga", 0.6444, 0.6533, 0.6578], ["O", 0.3286, 0.1006, 0.8173], ["O", 0.5213, 0.6917, 0.8527], ["O", 0.0259, 0.003, 0.9595], ["Ga", 0.1673, 0.183, 0.9469], ["Sc", 0.9923, 0.9962, 0.8812], ["Sc", 0.4977, 0.7403, 0.7808], ["O", 0.1236, 0.6124, 0.7471], ["O", 0.1413, 0.8036, 0.8035], ["Sc", 0.2661, 0.6212, 0.7195], ["Sc", 0.0099, 0.3307, 0.6663], ["O", 0.5271, 0.9923, 0.6377], ["Ga", 0.3418, 0.5084, 0.9455], ["O", 0.6387, 0.3795, 0.8012], ["Sc", 0.3397, 0.3246, 0.8892], ["O", 0.3384, 0.1886, 0.6369], ["O", 0.8307, 0.6489, 0.7886], ["O", 0.3391, 0.706, 0.6393], ["O", 0.9891, 0.9548, 0.8001], ["O", 0.9988, 0.5008, 0.6389], ["O", 0.1473, 0.3136, 0.639], ["O", 0.7125, 0.8841, 0.7885], ["O", 0.0978, 0.9725, 0.6921], ["O", 0.5224, 0.6867, 0.6829], ["Sc", 0.8532, 0.6486, 0.8804], ["O", 0.8218, 0.8438, 0.8592], ["O", 0.6554, 0.3174, 0.6396], ["O", 0.8747, 0.161, 0.8056], ["O", 0.9704, 0.6332, 0.851], ["O", 0.3702, 0.3664, 0.848], ["O", 0.654, 0.3359, 0.9607], ["Sc", 0.8252, 0.513, 0.8206], ["O", 0.1869, 0.342, 0.9619], ["Sc", 0.3716, 0.8322, 0.9344], ["Sc", 0.634, 0.4956, 0.7696], ["O", 0.8142, 0.8157, 0.6891], ["O", 0.3124, 0.0087, 0.7336], ["O", 0.4923, 0.5022, 0.9616], ["Ga", 0.3306, 0.4081, 0.7702], ["O", 0.5075, 0.0032, 0.9586], ["Sc", 0.7987, 0.0957, 0.7661], ["O", 0.9086, 0.2865, 0.7479], ["O", 0.5042, 0.1856, 0.8639], ["O", 0.4855, 0.5531, 0.7899], ["Sc", 0.1719, 0.168, 0.6612], ["Sc", 0.4793, 0.2811, 0.8295], ["O", 0.8502, 0.9759, 0.7373], ["Sc", 0.0511, 0.296, 0.8283], ["Sc", 0.4008, 0.2087, 0.7225], ["Sc", 0.3688, 0.5459, 0.8323], ["O", 0.9877, 0.5051, 0.7985], ["O", 0.3392, 0.6619, 0.9598], ["Ga", 0.146, 0.9622, 0.8178], ["O", 0.5302, 0.8572, 0.9114], ["Ga", 0.5155, 0.8283, 0.6563], ["O", 0.968, 0.6622, 0.6844], ["O", 0.1722, 0.1436, 0.9092], ["Sc", 0.0277, 0.6796, 0.7734], ["Sc", 0.4942, 0.3373, 0.6605], ["O", 0.1672, 0.4862, 0.8449], ["Sc", 0.4755, 0.974, 0.7208], ["Sc", 0.1687, 0.6708, 0.8333], ["Sc", 0.0766, 0.4331, 0.7675], ["Sc", 0.493, 0.1639, 0.9356], ["Sc", 0.8308, 0.8311, 0.9372], ["O", 0.18, 0.3502, 0.7946], ["O", 0.9956, 0.1296, 0.8519], ["O", 0.7951, 0.4805, 0.91], ["Sc", 0.8338, 0.3591, 0.9395], ["O", 0.3359, 0.9849, 0.9125], ["O", 0.5118, 0.497, 0.6369], ["O", 0.6516, 0.806, 0.6365], ["O", 0.8042, 0.6638, 0.9613], ["Sc", 0.3262, 0.9914, 0.8664], ["O", 0.1503, 0.5139, 0.6863], ["Ga", 0.1534, 0.8689, 0.7157], ["O", 0.5053, 0.33, 0.9115], ["O", 0.3401, 0.2695, 0.6895], ["Sc", 0.6965, 0.0188, 0.9326], ["O", 0.4714, 0.7879, 0.7385], ["O", 0.6726, 0.5182, 0.6816], ["O", 0.1975, 0.8297, 0.9596], ["O", 0.9841, 0.8316, 0.9093], ["O", 0.2651, 0.7999, 0.6991], ["O", 0.3141, 0.1487, 0.9595], ["O", 0.6994, 0.4608, 0.8574], ["O", 0.2552, 0.4696, 0.7437], ["Sc", 0.635, 0.785, 0.8844], ["O", 0.8338, 0.1875, 0.6396], ["Sc", 0.6674, 0.1494, 0.6629], ["O", 0.6373, 0.0949, 0.7468], ["Sc", 0.8519, 0.9766, 0.8244], ["O", 0.9855, 0.4929, 0.9613], ["O", 0.8155, 0.6628, 0.637], ["O", 0.0133, 0.1689, 0.687], ["O", 0.3323, 0.4716, 0.9085], ["O", 0.6887, 0.683, 0.7417], ["Sc", 0.751, 0.2913, 0.7261], ["Ga", 0.6461, 0.3253, 0.8863], ["Ga", 0.9451, 0.9994, 0.7033], ["O", 0.6938, 0.6693, 0.9091], ["O", 0.8277, 0.3306, 0.6854], ["O", 0.1349, 0.9682, 0.8581], ["O", 0.7477, 0.4629, 0.7382], ["O", 0.821, 0.9712, 0.909], ["O", 0.4342, 0.337, 0.7551], ["Sc", 0.8115, 0.6378, 0.7137], ["O", 0.0221, 0.0015, 0.6371], ["O", 0.3394, 0.6825, 0.8048], ["Sc", 0.9831, 0.8283, 0.6577], ["O", 0.6007, 0.9575, 0.6891], ["Sc", 0.1655, 0.673, 0.6624], ["Sc", 0.8515, 0.8301, 0.7683], ["Sc", 0.156, 0.9388, 0.9329], ["O", 0.7006, 0.8733, 0.9608], ["O", 0.5512, 0.185, 0.7011], ["O", 0.2974, 0.813, 0.8589], ["O", 0.6684, 0.1956, 0.9127]]}, "definitions": "The barrier for holes is the channel's valence edge less the insulator's, and that for electrons is the insulator's conduction edge less the channel's. By our own rule, the glass's valence edge passes over one filled level for every 20 anions, which in oxides usually puts it 0.2 to 0.7 eV under the highest, and with nitrogen can put it further. Its conduction edge passes over up to as many empty levels that are spread over fewer than ten atoms.", "run_times": ["r²SCAN and HSE06 on the channel's crystal (4 atoms): 11 s on 16 vCPUs (Intel Xeon).", "melt, quench and vibrations of the glass with PET-MAD, 6 runs (110 atoms): 1,062 to 2,281 s each on 4 vCPUs (AMD EPYC, Intel Xeon).", "r²SCAN relaxation of the glass in the DFT code, 6 runs (110 atoms): 134 to 514 s each on 16 vCPUs (AMD EPYC, Intel Xeon).", "levels of the glass in the DFT code, once with HSE06 and twice with dielectric-dependent PBE0, 6 runs (110 atoms): 284 to 524 s each on 16 vCPUs (AMD EPYC, Intel Xeon).", "melt and quench of the insulator on the channel with PET-MAD, 10 runs (292 atoms): 1,107 to 1,439 s each on 16 vCPUs (AMD EPYC).", "r²SCAN relaxation of the stack in the DFT code, 10 runs (382 atoms): 378 to 1,199 s each on 16 vCPUs (Intel Xeon)."]}